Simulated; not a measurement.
{"formula": "SrHI3O9", "space_group": "P2_1/c", "property": "relaxed structure and ground state", "method": {"name": "r²SCANh", "program": "dft", "in_general": "The crystal is relaxed with density functional theory in a plane-wave PAW code, using r²SCANh, a hybrid of r²SCAN with a tenth of exact exchange, with spin. DFT starts from a learned potential's guess (PET-MAD or PET-OMat) where that lies near the starting structure, and from the starting structure too where the guess goes far. A few collinear magnetic orders are tried wherever a moment survives, and the relaxation keeps the starting symmetry unless such an order lowers it. All this is at 0 K, for perfectly ordered crystals, without zero-point energy, spin–orbit coupling, a Hubbard U or long-range dispersion forces. Here r²SCAN relaxes each crystal first and searches its magnetic orders. r²SCANh then relaxes it again on a coarser k-mesh, and its energy is corrected to the usual mesh by the change that r²SCAN shows between the two. That leaves an error of about 2 meV per atom in an insulator, and up to 20 in a metal. Where both functionals give a crystal no moments and a gap of over 0.15 eV, and r²SCAN shows that the coarser mesh displaces its structure, that is corrected in the same way."}, "structure": {"cell": {"a": 7.067, "b": 16.074, "c": 7.376, "beta": 93.12}, "sites": [["Sr", "4e", 0.2398, 0.0439, 0.3756], ["H", "4e", 0.0551, 0.63, 0.8151], ["I", "4e", 0.1524, 0.2306, 0.0322], ["I", "4e", 0.2668, 0.5256, 0.377], ["I", "4e", 0.3811, 0.6858, 0.8646], ["O", "4e", 0.1153, 0.5142, 0.1742], ["O", "4e", 0.1418, 0.1852, 0.2577], ["O", "4e", 0.1525, 0.1632, 0.6137], ["O", "4e", 0.1768, 0.0544, 0.0184], ["O", "4e", 0.1792, 0.6117, 0.7706], ["O", "4e", 0.2196, 0.746, 0.4694], ["O", "4e", 0.4095, 0.222, 0.0128], ["O", "4e", 0.446, 0.6153, 0.0453], ["O", "4e", 0.4779, 0.0243, 0.802]], "relaxed_in": "r²SCANh", "starting_structure": "a calculated one from the Open Quantum Materials Database", "before_relaxation": {"space_group": "P2_1/c", "cell": {"a": 6.987, "b": 15.782, "c": 7.273, "beta": 93.35}, "sites": [["Sr", "4e", 0.2431, 0.0421, 0.3818], ["H", "4e", 0.044, 0.6308, 0.8079], ["I", "4e", 0.1469, 0.2299, 0.0326], ["I", "4e", 0.2676, 0.5269, 0.3857], ["I", "4e", 0.3812, 0.6879, 0.8569], ["O", "4e", 0.1152, 0.5178, 0.1747], ["O", "4e", 0.1366, 0.1853, 0.27], ["O", "4e", 0.1562, 0.1611, 0.6247], ["O", "4e", 0.1704, 0.0576, 0.0233], ["O", "4e", 0.1725, 0.6124, 0.7589], ["O", "4e", 0.215, 0.7399, 0.4627], ["O", "4e", 0.4126, 0.218, 0.0163], ["O", "4e", 0.4408, 0.6156, 0.046], ["O", "4e", 0.4823, 0.0265, 0.8063]]}}, "values": {"volume_Å3_per_atom": 14.94, "density_g_per_cm3": 4.87, "formation_energy_eV_per_atom": -0.876, "band_gap_eV": 4.54, "least_direct_gap_eV": 4.54, "magnetic_order": "none"}, "notes_on_the_results": {"notes": ["Relaxed SrHI₃O₉: space group P2_1/c, 56 atoms in the primitive cell, 14.94 Å³ per atom, 4.87 g/cm³", "Neighbours: Sr has 9 O (8 at 2.52 to 2.69 and 1 at 3.17 Å) [1 more O at 3.50 Å]. H has 1 O at 1.00 Å, and faces 1 O at 1.67 Å (O–H···O 178°). I1 has 4 O (3 at 1.81 to 1.84 and 1 at 2.43 Å) [IO₃ trigonal pyramid]. I2 has 3 O (1 at 1.79, 1 at 1.80 and 1 at 1.81 Å) [IO₃ trigonal pyramid]. I3 has 4 O (2 at 1.79, 1 at 1.96 and 1 at 2.25 Å). O1 has 1 I at 1.80 Å and 2 Sr at 2.56 and 2.59 Å. O2 has 2 I at 1.82 and 2.43 Å and 1 Sr at 2.52 Å. O3 has 1 H at 1.67 Å on another atom, 1 I at 1.81 Å and 1 Sr at 2.69 Å. O4 and O9 have 1 I at 1.79 to 1.81 Å and 1 Sr at 2.65 to 2.68 Å. O5 has 1 H at 1.00 Å, 1 I at 1.96 Å and 1 Sr at 2.65 Å. O6 has 1 I at 1.79 Å. O7 has 2 I at 1.84 and 2.25 Å (123° apart). O8 has 1 I at 1.79 Å and 2 Sr at 2.54 and 3.17 Å.", "Formation energy: −0.876 eV per atom, from fcc Sr (space group Fm-3m, ferromagnetic in the lowest state that our search found in r²SCANh, unlike the real metal; the moments lower it by about 15 meV per atom), H₂ molecules, solid I₂ (space group Cmce) and O₂ molecules.", "Magnetism: no moments.", "r²SCAN had relaxed the crystal to 15.02 Å³ per atom.", "Band gap (r²SCANh): 4.54 eV, direct, at the zone-boundary point k = (0.5, 0, 0). The valence bands are as high at a point near k = (0.21, 0, 0.09), to within 0.01 eV. On this structure r²SCAN's gap is 3.80 eV, and direct. Here k is in the reciprocal axes of the conventional cell."]}, "run_times": {"this_calculation": ["The learned potential PET-MAD, first guess at the structure, which DFT may not use (56 atoms): 27 s on 4 vCPUs (AMD EPYC).", "r²SCAN single point, 3 runs (56 atoms): from 14 s (12 k-points, spin-polarised) to 45 s (48 k-points) on 16 vCPUs, summing to 78 s.", "r²SCAN single point (56 atoms, 6 k-points): 16 s on 4 vCPUs (AMD EPYC).", "r²SCAN relaxation (56 atoms, 12 k-points, 10 steps): 1.9 min on 16 vCPUs (Intel Xeon).", "r²SCANh relaxation (56 atoms, 6 k-points, 9 steps): 1.8 min on 32 vCPUs (AMD EPYC).", "r²SCAN single point with band energies, 2 runs (56 atoms, 12 k-points): 31 s (bands at 25 k-points) and 77 s (bands at 47 k-points) on 16 vCPUs.", "r²SCANh single point with band energies (56 atoms, 8 k-points, bands at 2 k-points): 40 s on 32 vCPUs (AMD EPYC).", "Together these used 2.7 vCPU-hours."]}}